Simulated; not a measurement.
{"material": "amorphous Si₀.₇Zr₀.₃O₂ on monolayer MoS₂", "family": "amorphous insulators on monolayer channels", "design": {"channel": "MoS2", "host": "Si", "guest": "Zr", "share": 0.3, "nitrogen": 0}, "what": "one periodic stack of amorphous Si₀.₇Zr₀.₃O₂ and monolayer MoS₂, with two interfaces", "formula": "Mo12Zr12H8O84S24Si28", "method": "A stack is periodic, with one perfect trigonal prismatic sheet of 12 formula units between the two faces of a film of the insulator. The film was melted and quenched alone by the learned potential PET-MAD, with every mass set to 25 u, and four hydrogens on each face, which extra anions balance (two H₂O in an oxide). Restraints kept it within 21 Å, the anions apart, and each hydrogen on an anion near its face. That potential, with D3's dispersion, laid the sheet on the film and set the stack's height. Then r²SCAN+rVV10 relaxed its atoms for up to about eight steps at Γ, and r²SCAN at one other k-point lined up the sheet and the film's middle by the potentials at their atoms. The insulator's edges are medians over 6 cells of the glass alone, which PET-MAD quenched and r²SCAN relaxed. They are from PBE0 with 1/ε∞ of exact exchange, in one snapshot of PET-MAD's zero-point and 300 K vibrations. The sheet is cut from the 2H crystal, as r²SCAN+rVV10 relaxes that. Its edges are the free sheet's in HSE06, each moved as spin–orbit coupling moves r²SCAN's. The code is our DFT code, but for the crystal, the spin–orbit shifts and the glass's ε∞, which are VASP's.", "check_against_measurements": {"summary": "This method failed its check, against 20 barriers for holes by photoemission on MoS₂ and WS₂ of one or more layers. A change of insulator was 1.31 eV off (root mean square), where 0.5 was allowed and predicting no change gives 1.28. The values were 1.0 eV off, and the worst, one each of TiO₂ and ZnO, 2.5 eV. Three changes of channel on silica were 0.95 eV off, against 0.57. Six conduction edges by internal photoemission were from 0.4 eV too low to 1.4 eV too high. These figures are from before hydrogen was tethered to the anions in the melt. The channel's gap, which the barrier for electrons subtracts, is unchecked, as are the density, the permittivity and the bonds.", "properties": {}}, "caveats": ["The barriers rest on the dipoles of the film's faces, which the potential and the assumed amount of hydrogen set, and the standard errors leave that out. The potential feels no long-range field, and nothing keeps a film unpolarised. So a stack's barriers are for the film's middle, between faces whose own can differ by 2 eV. An insulator that is grown on a sheet may meet it quite differently, and its screening of the sheet's gap isn't included.", "A stack has a gap if r²SCAN gives it over 0.3 eV at its one k-point. The others are averaged in, and the mean is unsound if they are the majority.", "By our own rule, a cell is partly crystallised if its cations' strongest Bragg peak is over half a perfect crystal's. Glassy ones have 0.15 to 0.4 of it, and some lie between.", "The hybrid's gaps of these glasses can miss those of real films by about 2 eV either way. Silica's is 9.9 eV against a measured 8.9 (Afanas'ev and Stesmans, 2000).", "The quick quench leaves defects in some films, such as molecules of water, or silicon with under four anions."], "against_photoemission": "This very pair wasn't compared. In the check's SiO₂ on monolayer MoS₂, the insulator's conduction edge over the channel's valence edge is 1.41 eV above one group's measured value. In the check's SiO₂ on multilayer MoS₂, the insulator's conduction edge over the channel's valence edge is 0.97 eV above one group's measured value. This design may miss by another amount.", "this_stack": {"electron_barrier_ev": 2.416, "hole_barrier_ev": 3.69, "r2scan_gap_at_one_k_point_ev": 2.125}, "mean_of_all_stacks": {"electron_barrier_ev": 2.705, "hole_barrier_ev": 3.397, "percent_with_a_gap": 100.0}, "partly_crystallised": false, "strongest_bragg_peak_of_the_cations": 0.213, "closest_pair_across_without_hydrogen": {"atoms": "S–O", "angstrom": 2.88}, "hydrogens_on_no_anion": 0, "oxygens_with_two_or_more_hydrogens": 0, "silicons_with_under_four_anions": 0, "quench_ps": 13.8, "structure_from_learned_potential": {"lattice_angstrom": [[11.0, 0.0, 0.0], [-5.5, 9.526, 0.0], [0.0, 0.0, 26.607]], "sites_fractional": [["Mo", 0.1615, 0.6647, 0.0623], ["S", 0.8307, 0.3299, 0.0046], ["S", 0.8273, 0.33, 0.1208], ["Mo", 0.3286, 0.9971, 0.0607], ["S", 0.9958, 0.6631, 0.0032], ["S", 0.9946, 0.6653, 0.1202], ["Mo", 0.1617, 0.1635, 0.061], ["S", 0.8293, 0.8302, 0.0021], ["S", 0.8286, 0.8304, 0.119], ["Mo", 0.3283, 0.4974, 0.0617], ["S", 0.9961, 0.166, 0.0028], ["S", 0.995, 0.1616, 0.1198], ["Mo", 0.4958, 0.8305, 0.0609], ["S", 0.1605, 0.4987, 0.0047], ["S", 0.1631, 0.4988, 0.1208], ["Mo", 0.4951, 0.3307, 0.0605], ["S", 0.1614, 0.9966, 0.0024], ["S", 0.1619, 0.997, 0.1192], ["Mo", 0.6624, 0.6639, 0.0606], ["S", 0.3281, 0.331, 0.0027], ["S", 0.3287, 0.33, 0.1195], ["Mo", 0.8296, 0.9965, 0.0604], ["S", 0.4943, 0.6632, 0.0025], ["S", 0.4966, 0.6648, 0.1195], ["Mo", 0.6624, 0.1633, 0.0615], ["S", 0.3277, 0.8293, 0.0029], ["S", 0.3304, 0.8327, 0.1196], ["Mo", 0.8292, 0.4972, 0.0618], ["S", 0.4966, 0.164, 0.0024], ["S", 0.4944, 0.165, 0.1186], ["Mo", 0.9948, 0.8298, 0.0609], ["S", 0.6633, 0.497, 0.0025], ["S", 0.6605, 0.497, 0.1191], ["Mo", 0.9957, 0.3305, 0.0628], ["S", 0.6626, 0.9975, 0.0023], ["S", 0.6644, 0.9963, 0.1187], ["Si", 0.2222, 0.6146, 0.7033], ["O", 0.161, 0.9098, 0.6524], ["O", 0.8029, 0.3959, 0.9031], ["Zr", 0.1151, 0.5749, 0.5814], ["Zr", 0.1264, 0.8958, 0.7488], ["O", 0.5629, 0.2841, 0.2338], ["Si", 0.6002, 0.2436, 0.8016], ["Si", 0.9988, 0.7777, 0.6399], ["O", 0.143, 0.4695, 0.4842], ["O", 0.2663, 0.3599, 0.4286], ["Zr", 0.4954, 0.8576, 0.5688], ["O", 0.0069, 0.5545, 0.839], ["Si", 0.0691, 0.1393, 0.6833], ["O", 0.6113, 0.426, 0.319], ["O", 0.578, 0.4795, 0.4184], ["O", 0.6586, 0.8284, 0.583], ["Si", 0.8075, 0.8403, 0.5703], ["O", 0.1316, 0.5356, 0.6546], ["O", 0.1737, 0.1771, 0.6364], ["O", 0.1409, 0.5873, 0.3309], ["O", 0.7433, 0.5599, 0.2347], ["O", 0.1444, 0.694, 0.5105], ["O", 0.8101, 0.6437, 0.8882], ["O", 0.8277, 0.6855, 0.4282], ["O", 0.2889, 0.2843, 0.3101], ["O", 0.5075, 0.3148, 0.8255], ["O", 0.6298, 0.2671, 0.6467], ["O", 0.6796, 0.1056, 0.7081], ["O", 0.2736, 0.345, 0.559], ["O", 0.3307, 0.6181, 0.5658], ["O", 0.553, 0.0507, 0.2077], ["O", 0.1588, 0.2535, 0.7268], ["O", 0.5089, 0.5532, 0.5254], ["O", 0.3138, 0.8112, 0.6093], ["O", 0.9615, 0.3051, 0.8614], ["Si", 0.0472, 0.0493, 0.511], ["Zr", 0.3915, 0.3531, 0.3772], ["O", 0.9559, 0.8652, 0.7912], ["O", 0.2017, 0.8467, 0.359], ["Zr", 0.9073, 0.0139, 0.8107], ["O", 0.4718, 0.4674, 0.2441], ["O", 0.2812, 0.6445, 0.8442], ["O", 0.4371, 0.503, 0.6249], ["O", 0.7503, 0.8925, 0.8538], ["Zr", 0.7987, 0.774, 0.7218], ["O", 0.3724, 0.6205, 0.7015], ["O", 0.6322, 0.6788, 0.6809], ["Zr", 0.6849, 0.69, 0.849], ["Si", 0.2975, 0.8879, 0.6571], ["O", 0.1791, 0.0815, 0.5468], ["O", 0.4622, 0.0632, 0.2971], ["Zr", 0.9644, 0.719, 0.483], ["O", 0.9507, 0.7219, 0.6981], ["O", 0.0147, 0.9851, 0.7077], ["O", 0.8925, 0.1683, 0.7741], ["O", 0.0584, 0.1868, 0.485], ["O", 0.2106, 0.4187, 0.9042], ["Si", 0.885, 0.3976, 0.8527], ["Si", 0.5762, 0.1537, 0.2554], ["O", 0.2639, 0.09, 0.7648], ["Si", 0.833, 0.1822, 0.3132], ["O", 0.8453, 0.5128, 0.4963], ["Zr", 0.7562, 0.5238, 0.3737], ["Si", 0.5603, 0.2071, 0.591], ["Si", 0.1556, 0.6428, 0.8095], ["O", 0.2492, 0.7785, 0.7048], ["O", 0.0099, 0.3176, 0.4118], ["O", 0.8004, 0.7294, 0.5271], ["Si", 0.486, 0.8269, 0.4417], ["O", 0.597, 0.7716, 0.439], ["O", 0.4216, 0.0312, 0.6801], ["Si", 0.3907, 0.5085, 0.5675], ["O", 0.9884, 0.318, 0.3077], ["O", 0.3948, 0.1738, 0.3925], ["O", 0.762, 0.9317, 0.7411], ["O", 0.8272, 0.0428, 0.2903], ["Si", 0.5751, 0.1624, 0.6937], ["O", 0.4811, 0.5811, 0.8698], ["Zr", 0.6399, 0.6349, 0.4681], ["Si", 0.8144, 0.0935, 0.7222], ["O", 0.5012, 0.9426, 0.4025], ["Si", 0.177, 0.6219, 0.4623], ["Si", 0.8465, 0.2757, 0.4151], ["O", 0.9224, 0.1416, 0.6746], ["O", 0.9383, 0.6496, 0.3391], ["O", 0.428, 0.5325, 0.3372], ["O", 0.9104, 0.994, 0.5475], ["O", 0.665, 0.3033, 0.5479], ["O", 0.9436, 0.4027, 0.5594], ["O", 0.0243, 0.5178, 0.2419], ["O", 0.7318, 0.215, 0.2789], ["Si", 0.0892, 0.6833, 0.3593], ["Si", 0.1229, 0.3301, 0.4531], ["O", 0.0105, 0.6782, 0.5993], ["Si", 0.1062, 0.301, 0.8629], ["O", 0.243, 0.3907, 0.8194], ["O", 0.0386, 0.9264, 0.476], ["O", 0.2347, 0.4738, 0.2632], ["Si", 0.5969, 0.4347, 0.2578], ["Si", 0.8157, 0.366, 0.5198], ["O", 0.7678, 0.3369, 0.8081], ["O", 0.0707, 0.1431, 0.857], ["O", 0.1483, 0.5592, 0.7579], ["Si", 0.3531, 0.4426, 0.2873], ["O", 0.5372, 0.0922, 0.8285], ["O", 0.0711, 0.639, 0.4217], ["Zr", 0.3211, 0.2916, 0.7661], ["O", 0.8844, 0.8221, 0.6216], ["O", 0.1765, 0.7951, 0.8005], ["O", 0.4154, 0.2143, 0.5921], ["O", 0.5586, 0.2399, 0.7433], ["O", 0.7789, 0.154, 0.3719], ["Si", 0.2656, 0.2074, 0.5853], ["O", 0.3276, 0.6919, 0.4366], ["O", 0.4492, 0.4322, 0.7195], ["O", 0.4935, 0.8844, 0.4985], ["O", 0.8028, 0.256, 0.4747], ["Si", 0.4711, 0.5577, 0.6817], ["Zr", 0.3912, 0.0119, 0.3652], ["O", 0.5423, 0.0521, 0.5861], ["Si", 0.3201, 0.5276, 0.8612], ["Si", 0.0974, 0.4725, 0.2863], ["O", 0.6917, 0.6504, 0.7797], ["O", 0.8099, 0.3913, 0.3944], ["H", 0.5442, 0.9622, 0.2168], ["H", 0.0342, 0.4907, 0.2084], ["H", 0.8891, 0.0147, 0.3049], ["H", 0.8265, 0.5525, 0.2394], ["H", 0.4947, 0.3028, 0.8615], ["H", 0.9053, 0.6762, 0.8773], ["H", 0.7929, 0.479, 0.907], ["H", 0.5966, 0.0529, 0.8347]]}, "structure_after_r2scan": {"lattice_angstrom": [[11.0, 0.0, 0.0], [-5.5, 9.526, 0.0], [0.0, 0.0, 26.607]], "sites_fractional": [["Mo", 0.1332, 0.6235, 0.0633], ["S", 0.7996, 0.2873, 0.0055], ["S", 0.7991, 0.2894, 0.1223], ["Mo", 0.3001, 0.9564, 0.0622], ["S", 0.9673, 0.6227, 0.0041], ["S", 0.9659, 0.6236, 0.1216], ["Mo", 0.1339, 0.1234, 0.0624], ["S", 0.8001, 0.79, 0.0033], ["S", 0.7997, 0.7894, 0.1208], ["Mo", 0.2999, 0.4562, 0.0628], ["S", 0.9677, 0.125, 0.0038], ["S", 0.9667, 0.1214, 0.1214], ["Mo", 0.4664, 0.7888, 0.0621], ["S", 0.1313, 0.4562, 0.0053], ["S", 0.1339, 0.4569, 0.1221], ["Mo", 0.4666, 0.2898, 0.062], ["S", 0.1336, 0.9567, 0.0036], ["S", 0.1335, 0.9565, 0.121], ["Mo", 0.6333, 0.6229, 0.062], ["S", 0.2999, 0.2903, 0.0036], ["S", 0.3006, 0.2895, 0.1213], ["Mo", 0.8006, 0.9562, 0.062], ["S", 0.4653, 0.6218, 0.0036], ["S", 0.4675, 0.6231, 0.1211], ["Mo", 0.6328, 0.1221, 0.0633], ["S", 0.2991, 0.7887, 0.0038], ["S", 0.3013, 0.7909, 0.1214], ["Mo", 0.8, 0.4559, 0.0628], ["S", 0.4676, 0.1229, 0.0037], ["S", 0.4653, 0.1235, 0.1208], ["Mo", 0.9666, 0.7898, 0.0623], ["S", 0.6342, 0.456, 0.0033], ["S", 0.6325, 0.4563, 0.1208], ["Mo", 0.9663, 0.2892, 0.0637], ["S", 0.6332, 0.9566, 0.0037], ["S", 0.6337, 0.9537, 0.1204], ["Si", 0.2341, 0.6289, 0.7022], ["O", 0.1644, 0.924, 0.6529], ["O", 0.8384, 0.4105, 0.9051], ["Zr", 0.1203, 0.5879, 0.5814], ["Zr", 0.1381, 0.9104, 0.7466], ["O", 0.5721, 0.2932, 0.235], ["Si", 0.6191, 0.2607, 0.8009], ["Si", 0.0027, 0.7924, 0.6384], ["O", 0.1538, 0.482, 0.4866], ["O", 0.2754, 0.3697, 0.4304], ["Zr", 0.4978, 0.868, 0.567], ["O", 0.0256, 0.5826, 0.8377], ["Si", 0.0796, 0.1598, 0.685], ["O", 0.6079, 0.4279, 0.3212], ["O", 0.582, 0.4868, 0.4193], ["O", 0.6571, 0.8337, 0.5831], ["Si", 0.8077, 0.8495, 0.5694], ["O", 0.1386, 0.5484, 0.6545], ["O", 0.189, 0.1955, 0.6398], ["O", 0.1389, 0.5836, 0.3317], ["O", 0.7451, 0.5713, 0.239], ["O", 0.1516, 0.7061, 0.5102], ["O", 0.8339, 0.6679, 0.8905], ["O", 0.8329, 0.6906, 0.4286], ["O", 0.2895, 0.2859, 0.3114], ["O", 0.5115, 0.3163, 0.8237], ["O", 0.6325, 0.2793, 0.6448], ["O", 0.6763, 0.0997, 0.6986], ["O", 0.2744, 0.3558, 0.559], ["O", 0.3351, 0.6308, 0.5663], ["O", 0.5998, 0.0783, 0.2108], ["O", 0.1629, 0.2735, 0.7297], ["O", 0.5078, 0.5652, 0.5222], ["O", 0.3148, 0.8256, 0.6066], ["O", 0.991, 0.3335, 0.852], ["Si", 0.0457, 0.0581, 0.5113], ["Zr", 0.3954, 0.3576, 0.3773], ["O", 0.9646, 0.8678, 0.7897], ["O", 0.2004, 0.8455, 0.3586], ["Zr", 0.9402, 0.041, 0.8006], ["O", 0.4715, 0.4687, 0.2453], ["O", 0.3, 0.6728, 0.8446], ["O", 0.4474, 0.5146, 0.622], ["O", 0.7895, 0.9276, 0.8474], ["Zr", 0.8008, 0.7731, 0.7251], ["O", 0.3832, 0.6317, 0.6986], ["O", 0.6415, 0.6778, 0.681], ["Zr", 0.7142, 0.7233, 0.8518], ["Si", 0.3018, 0.9025, 0.655], ["O", 0.1712, 0.089, 0.5504], ["O", 0.4532, 0.0604, 0.2919], ["Zr", 0.969, 0.7278, 0.4838], ["O", 0.9567, 0.7362, 0.6966], ["O", 0.0254, 0.0102, 0.7139], ["O", 0.8839, 0.1726, 0.7686], ["O", 0.0625, 0.1969, 0.4848], ["O", 0.2334, 0.4421, 0.9011], ["Si", 0.9088, 0.4232, 0.8509], ["Si", 0.5856, 0.1643, 0.2579], ["O", 0.2733, 0.1055, 0.7628], ["Si", 0.8295, 0.1838, 0.3183], ["O", 0.8545, 0.5219, 0.4968], ["Zr", 0.7571, 0.5236, 0.3748], ["Si", 0.563, 0.218, 0.5892], ["Si", 0.1753, 0.6677, 0.8089], ["O", 0.2601, 0.7923, 0.702], ["O", 0.0216, 0.3382, 0.4136], ["O", 0.8012, 0.7364, 0.5271], ["Si", 0.4901, 0.837, 0.4393], ["O", 0.6026, 0.7833, 0.4358], ["O", 0.4225, 0.0468, 0.6785], ["Si", 0.3938, 0.5199, 0.5658], ["O", 0.9875, 0.3128, 0.3098], ["O", 0.3991, 0.1771, 0.3914], ["O", 0.7672, 0.935, 0.7346], ["O", 0.8021, 0.0415, 0.2902], ["Si", 0.5812, 0.1712, 0.6908], ["O", 0.5083, 0.624, 0.8718], ["Zr", 0.6442, 0.6469, 0.4665], ["Si", 0.8128, 0.0952, 0.7162], ["O", 0.5021, 0.9504, 0.3993], ["Si", 0.1825, 0.6308, 0.4626], ["Si", 0.8549, 0.282, 0.4183], ["O", 0.9316, 0.1545, 0.6717], ["O", 0.9371, 0.646, 0.3395], ["O", 0.4265, 0.5351, 0.3377], ["O", 0.903, 0.0023, 0.5445], ["O", 0.6693, 0.3149, 0.5467], ["O", 0.9485, 0.4132, 0.5618], ["O", 0.0162, 0.5075, 0.243], ["O", 0.7249, 0.2297, 0.2932], ["Si", 0.0889, 0.6814, 0.3596], ["Si", 0.1325, 0.343, 0.4544], ["O", 0.0163, 0.694, 0.5977], ["Si", 0.1362, 0.3323, 0.8567], ["O", 0.2773, 0.4312, 0.8164], ["O", 0.0412, 0.9351, 0.4773], ["O", 0.2315, 0.4708, 0.2638], ["Si", 0.599, 0.4405, 0.2596], ["Si", 0.8229, 0.3754, 0.5211], ["O", 0.7841, 0.368, 0.8089], ["O", 0.1079, 0.1778, 0.8451], ["O", 0.1669, 0.5801, 0.758], ["Si", 0.352, 0.4435, 0.288], ["O", 0.566, 0.1127, 0.8289], ["O", 0.0728, 0.6417, 0.4223], ["Zr", 0.3299, 0.3058, 0.7665], ["O", 0.8923, 0.841, 0.6199], ["O", 0.1992, 0.8204, 0.7981], ["O", 0.4176, 0.2242, 0.5892], ["O", 0.5815, 0.2507, 0.7421], ["O", 0.792, 0.1524, 0.3784], ["Si", 0.2682, 0.2195, 0.5857], ["O", 0.3317, 0.7014, 0.4358], ["O", 0.4514, 0.4332, 0.7155], ["O", 0.4998, 0.8946, 0.4965], ["O", 0.8127, 0.263, 0.4779], ["Si", 0.4782, 0.5637, 0.6793], ["Zr", 0.389, 0.0145, 0.3612], ["O", 0.5455, 0.0631, 0.5848], ["Si", 0.3467, 0.5614, 0.8614], ["Si", 0.0937, 0.4672, 0.2872], ["O", 0.6956, 0.6571, 0.7838], ["O", 0.8078, 0.3887, 0.3964], ["H", 0.5982, 0.9924, 0.2191], ["H", 0.0392, 0.4953, 0.2091], ["H", 0.8567, 0.9992, 0.2997], ["H", 0.8291, 0.565, 0.2428], ["H", 0.478, 0.2773, 0.8569], ["H", 0.9283, 0.6948, 0.8804], ["H", 0.8121, 0.4805, 0.9132], ["H", 0.6315, 0.0829, 0.8382]]}, "definitions": "The barrier for holes is the channel's valence edge less the insulator's, and that for electrons is the insulator's conduction edge less the channel's. By our own rule, the glass's valence edge passes over one filled level for every 20 anions, which in oxides usually puts it 0.2 to 0.7 eV under the highest, and with nitrogen can put it further. Its conduction edge passes over up to as many empty levels that are spread over fewer than ten atoms.", "run_times": ["r²SCAN and HSE06 on the channel in our DFT code, 2 runs (3 to 12 atoms): 8 to 30 s each on 16 vCPUs (AMD EPYC, Intel Xeon).", "melt, quench and vibrations of the glass with PET-MAD, 6 runs (111 atoms): 1,100 to 2,789 s each on 4 vCPUs (AMD EPYC, Intel Xeon).", "r²SCAN relaxation of the glass in our DFT code, 6 runs (111 atoms): 137 to 367 s each on 16 vCPUs (AMD EPYC, Intel Xeon).", "levels of the glass in our DFT code, once with HSE06 and twice with dielectric-dependent PBE0, 6 runs (111 atoms): 236 to 490 s each on 16 vCPUs (AMD EPYC, Intel Xeon).", "melt and quench of the film with PET-MAD, 16 runs (132 atoms): 725 to 1,643 s each on 4 vCPUs (AMD EPYC, Intel Xeon).", "relaxation of the sheet on the film with PET-MAD and D3, 16 runs (168 atoms): 582 to 965 s each on 4 vCPUs (AMD EPYC).", "r²SCAN+rVV10 relaxation of the stack in our DFT code, 16 runs (168 atoms): 53 to 144 s each on 16 vCPUs (AMD EPYC, Intel Xeon)."]}